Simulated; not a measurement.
{"formula": "CuPtPS2", "space_group": "Cmc2_1", "property": "relaxed structure and formation energy", "method": {"name": "r²SCAN", "program": "dft", "known_error": "On compounds other than oxides and halides in our tests, it missed measured formation enthalpies by 0.06 eV per atom and volumes by 1.6% on average. Its competing phases and elements may have used any of our builds. Put on one zero, their energies agreed within 0.13 meV per atom in nine of ten, but about one magnetic run in fifty ended in another state."}, "notes": ["A learned potential took the relaxation's first steps, and DFT finished it. No distortion of lower symmetry was looked for, except any that an order of spins or orbitals brings, so the crystal may be unstable against one.", "The values with spin–orbit coupling rest on a further run, with no atom moved. All the others leave it out.", "The hull is built from a list of measured and predicted phases of these elements, in the same method. Most of those were relaxed by a learned potential and then loosely by DFT, which in a few left the potential's cell as it was.", "In our tests the cohesive energies of 22 transition metals missed by 0.4 eV per atom on average, and a compound carries its elements' errors in proportion.", "A label such as S1 counts that element's sites, in the structure's order.", "The formation energy is relative to fcc Cu, fcc Pt, black P (measured enthalpies usually start from red P or else from white P, which lies higher) and orthorhombic S₈.", "Our list of phases has no other structure of this formula, so none was compared.", "r²SCAN puts Cu's and Ag's filled d levels too high, so such a compound's gap is typically 0.6 to 1.1 eV too narrow, and can close."], "caution": "Some of these results are doubtful; see the notes after them.", "structure": {"cell": {"a": 3.684, "b": 15.705, "c": 5.734}, "sites": [["Cu", "4a", 0, 0.0501, 0], ["Pt", "4a", 0, 0.3177, 0.017], ["P", "4a", 0, 0.2685, 0.4093], ["S", "4a", 0, 0.0846, 0.621], ["S", "4a", 0, 0.3784, 0.628]], "relaxed_in": "r²SCAN", "before_relaxation": {"source": "a calculated one, made by putting other elements into a structure from the Materials Project or the Crystallography Open Database and relaxing it with the learned potential PET-OMat", "space_group": "Cmc2_1", "cell": {"a": 3.738, "b": 15.632, "c": 5.776}, "sites": [["Cu", "4a", 0, 0.0505, 0], ["Pt", "4a", 0, 0.3176, 0.0236], ["P", "4a", 0, 0.2682, 0.4154], ["S", "4a", 0, 0.0852, 0.6217], ["S", "4a", 0, 0.3788, 0.6321]]}}, "values": {"formation_energy_eV_per_atom": -0.548, "energy_above_hull_meV_per_atom": 0, "cohesive_energy_eV_per_atom": 4.32, "band_gap_eV": 0.13, "gap_is_direct": false, "least_direct_gap_eV": 0.69, "density_g_per_cm3": 7.08, "volume_Å3_per_atom": 16.59, "magnetic_order": "none", "formation_energy_with_spin_orbit_eV_per_atom": -0.546, "band_gap_with_spin_orbit_eV": 0.12, "least_direct_gap_with_spin_orbit_eV": 0.73, "dimensions_of_bonding": 3, "is_polar": true, "nearest_neighbours_Å": {"P–S": 2.13, "Cu–S": 2.23, "Pt–P": 2.37}, "neighbours": {"Cu": "4 S (1 at 2.23, 1 at 2.24 and 2 at 2.28 Å) [CuS₄ tetrahedron, angles 101 to 122°]", "Pt": "3 P (2 at 2.37 and 1 at 2.38 Å) and 3 S (1 at 2.43 and 2 at 2.47 Å) [PtP₃S₃ octahedron, angles 81 to 102°]", "P": "1 S at 2.13 Å and 3 Pt (2 at 2.37 and 1 at 2.38 Å)", "S1": "2 Cu at 2.23 and 2.24 Å (94° apart) and 2 Pt at 2.47 Å", "S2": "1 P at 2.13 Å, 2 Cu at 2.28 Å and 1 Pt at 2.43 Å"}, "shortest_distances_of_other_pairs_Å": {"Cu–Cu": 3.27, "Pt–Pt": 3.68, "Cu–Pt": 3.92}, "lowest_mixture_of_other_formulas": [{"formula": "Cu3PS4", "space_group": "Pmn2_1", "share_of_atoms": 0.533, "formation_energy_eV_per_atom": -0.372, "structure_is_from": "the Materials Project"}, {"formula": "PtS", "space_group": "P4_2/mmc", "share_of_atoms": 0.267, "formation_energy_eV_per_atom": -0.546, "structure_is_from": "the Materials Project"}, {"formula": "PtP2", "space_group": "Pa-3", "share_of_atoms": 0.2, "formation_energy_eV_per_atom": -0.794, "structure_is_from": "the Materials Project"}], "energy_above_that_mixture_meV_per_atom": -45}, "notes_on_the_results": {"notes": ["With a gap as narrow as this crystal's, r²SCAN can put the wrong valley lowest, as it does in Ge.", "Through its 4 S, Cu shares corners with 4 Cu (Cu–S–Cu 94 to 108°) and 6 Pt. Through its 3 S, Pt shares corners with 6 Cu and 2 Pt (Pt–S–Pt 96°). That count leaves out P.", "The relaxed crystal is itself among the listed phases, one built by analogy with a form of CuPtAsS₂.", "No moments survive from a start with parallel spins.", "The band gap is indirect, from the zone-boundary point k = (0, 1, 0) to a point near k = (0.35, 0, 0.38). The least direct gap lies at a point near k = (0, 1, 0.34). Here k is in the reciprocal axes of the conventional cell."]}, "run_times": {"relaxation_and_ground_state": ["The learned potential PET-MAD, first guess at the structure, which DFT may not use (10 atoms): 11 s on 4 vCPUs (Intel Xeon).", "r²SCAN single point, 6 runs (10 atoms): from 9 s (80 k-points, light settings) to 17 s (240 k-points) on 4 vCPUs (AMD EPYC), summing to 80 s.", "r²SCAN relaxation (10 atoms, 135 k-points, 5 steps): 18 s on 4 vCPUs (AMD EPYC).", "r²SCAN single point with band energies (10 atoms, 162 k-points, bands at 153 k-points): 13 s on 16 vCPUs (AMD EPYC).", "r²SCAN single point with band energies, 2 runs (10 atoms, 162 k-points): 17 s (bands at 22 k-points) and 19 s (bands at 48 k-points) on 4 vCPUs (AMD EPYC).", "r²SCAN+SOC single point with band energies (10 atoms, 80 k-points, bands at 14 k-points): 19 s on 16 vCPUs (AMD EPYC).", "Together these used 18 vCPU-minutes."]}}